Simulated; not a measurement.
{"formula": "NiCoMnS3", "space_group": "P2_1/m", "property": "orbital make-up of the electronic states", "method": {"name": "r²SCAN+rVV10, with Löwdin's projections of the states", "program": "our DFT code", "known_error": "In our tests on 61 crystals, our DFT code and VASP agreed within 0.05 eV on a centre and 1 point on a share nine times in ten, but another choice of orbitals often changes a share by 10 to 60% of itself, and typically moves a centre by 0.1 eV, or by 0.3 for an early metal's d and 0.7 for a metal's p."}, "notes": ["Our DFT code projects the states on free atoms' orbitals, made orthogonal by Löwdin's method, and our own script averages over energy, so counts and shares are approximate.", "A shell's centre is the mean energy of the middle 80% of its filled states, over all its element's atoms, and its marks are the means around their 10% and 90% points. Its count includes its share of the bonds, so a formally empty shell has one too.", "Energies are from the Fermi level, and states are counted down to −12 eV, or −17 for S 3p. A shell may have gaps between its marks, so its centre is a mean and needn't be a level. Weight in a distant band can pull a mark far out, and the centre too.", "Densities of states are of both spins, and are converged to about 5%, except beside narrow peaks and in dips. Those at the Fermi level are averaged over about 0.1 eV, so beside a steep edge they take in its tail.", "The rest of the states lies in shells that aren't named, such as most elements' outer s, or in no orbital, as between the atoms. Most metals' empty p shells aren't projected on, so their neighbours' counts and shares take in part of that weight.", "The remaining notes are on the crystal's structure and ground state.", "Without a U, r²SCAN+rVV10 can turn an insulating sulfide or selenide with moments into a metal, as r²SCAN did GaV₄S₈ in our tests, though most such metals had no gap in HSE06 either.", "r²SCAN+rVV10 can give a metal moments that are too large, or that the real one lacks, and can choose the wrong order."], "caution": "The crystal's structure or ground state is in some doubt; see the notes after the results.", "structure": {"cell": {"a": 6.453, "b": 3.438, "c": 9.217, "beta": 99.8}, "sites": [["Ni", "2e", 0.0621, 0.25, 0.4173], ["Co", "2e", 0.6032, 0.25, 0.0832], ["Mn", "2e", 0.2349, 0.25, 0.7005], ["S", "2e", 0.5688, 0.25, 0.8382], ["S", "2e", 0.7314, 0.25, 0.4943], ["S", "2e", 0.937, 0.25, 0.1778]], "relaxed_in": "r²SCAN+rVV10", "starting_structure": "a calculated one from the Open Quantum Materials Database"}, "values": {"filled_shells": {"Ni 3d": {"electrons_per_atom": 8.7, "centre_eV": -2.37, "lower_mark_eV": -4.8, "upper_mark_eV": -0.8}, "Co 3d": {"electrons_per_atom": 7.6, "centre_eV": -2.65, "lower_mark_eV": -5.2, "upper_mark_eV": -0.6}, "Mn 3d": {"electrons_per_atom": 5.5, "centre_eV": -3.22, "lower_mark_eV": -5.3, "upper_mark_eV": -1.2}, "S 3p": {"electrons_per_atom": 4.6, "centre_eV": -4.2, "lower_mark_eV": -6.3, "upper_mark_eV": -1.1}}, "states_at_the_fermi_level_per_eV_per_atom": 0.28, "mean_states_per_eV_per_atom_in_ranges_from_the_fermi_level": {"−1.5 to 0 eV": 0.93, "−0.3 to 0 eV": 0.41, "0 to 0.3 eV": 0.34, "0 to 1.5 eV": 0.5}, "shares_at_the_fermi_level_percent": {"S 3p": 33, "Co 3d": 28, "Ni 3d": 28, "Mn 3d": 7, "the rest": 5}, "states_at_the_fermi_level_per_eV_per_atom_of_its_element": {"Ni 3d": 0.47, "Co 3d": 0.47, "Mn 3d": 0.11, "S 3p": 0.18}}, "ground_state": {"method": "r²SCAN+rVV10", "program": "our DFT code", "energy_above_hull_meV_per_atom": 172, "magnetic_order": "antiferromagnetic", "kind_of_order_is_decided_in_this_method": false}, "notes_on_the_results": {"notes": ["Within 1.5 eV of the Fermi level the density of states, per eV and atom and averaged over about 0.1 eV, is highest (1.31) at −1.25 eV. Within 1.5 eV of the Fermi level it is lowest (0.27) at +0.05 eV.", "The remaining notes are on the crystal's structure and ground state.", "The magnetic order is undecided, since the lowest states are too close to rank with confidence."]}, "run_times": {"this_property": ["Our DFT code, r²SCAN+rVV10 single point with density of states (24 atoms, 120 k-points, 798-point k-mesh for the density of states, spin-polarised): 2.6 min on 16 vCPUs (AMD EPYC)."]}}